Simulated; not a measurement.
{"formula": "Ti8Nb2Rh", "space_group": "C2/m", "property": "a calculation that gave no result", "of": {"calculation": "magnetocrystalline anisotropy", "settings": {"functional": "r2SCAN", "self-consistent": false}}, "method": {"name": "magnetocrystalline anisotropy, for the crystal as relaxed in r²SCAN", "program": "dft"}, "caution": "The crystal's structure or ground state is in some doubt; see the notes after the results.", "structure": {"cell": {"a": 15.319, "b": 4.511, "c": 5.369, "beta": 90.49}, "sites": [["Ti", "4i", 0.0819, 0, 0.5854], ["Ti", "4i", 0.1692, 0, 0.0979], ["Ti", "4i", 0.3551, 0, 0.1987], ["Ti", "4i", 0.4554, 0, 0.7245], ["Nb", "4i", 0.2684, 0, 0.6488], ["Rh", "2a", 0, 0, 0]], "relaxed_in": "r²SCAN", "starting_structure": "a calculated one from the Alexandria database"}, "ground_state": {"method": "r²SCAN", "program": "dft", "energy_above_hull_meV_per_atom": 39, "magnetic_order": "antiferromagnetic", "kind_of_order_is_decided_in_this_method": false}, "notes_on_the_results": {"notes": ["The anisotropy is not settled, since the spins' response to spin–orbit coupling could not be solved.", "The remaining notes are on the crystal's structure and ground state.", "The magnetic order is undecided, since the lowest states are too close to rank with confidence. DFT often gives a metal weak moments that the real one lacks, so this one's may not be real."]}, "run_times": {"this_calculation": ["r²SCAN single point with force-theorem magnetic anisotropy, stopped by an error (11 atoms, 256 k-points, spin-polarised): 2.8 min on 16 vCPUs (AMD EPYC)."]}}